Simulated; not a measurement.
{"step": "Co(Me-amd)2* → Co(Me-amd)* + Me-amd*", "abbreviations": {"Me-amd": "N,N'-dimethylacetamidinate, C4H9N2"}, "face": "Co(0001)", "about": "Part of a network of reactions for the thermal atomic layer deposition of Co on itself. The slab was cut from the crystal at rev-vdW-DF2's lattice (a = 2.478, c = 4.003 Å), and is 6.0 Å thick, with its lowest 50% of atoms held. It's a magnet in rev-vdW-DF2, with up to 1.7 μB on an atom, and the learned potentials that proposed its structures take no spin. In rev-vdW-DF2's tests of this slab with Cl, CO and an adatom, a finer k-mesh than the energies' moved an energy of adsorption by up to 0.02 eV (1.2%), a wider cell (where the site was the same) by 0.01 eV (0.7%), and more held layers by 0.02 eV (0.9%), where the percentages are of those energies' mean size. r²SCAN+rVV10 makes the clean slab a stronger magnet than rev-vdW-DF2 does (1.80 μB an atom against 1.67), and can stand apart on it: counted from CH₄ and H₂, it puts a C atom 0.67 eV higher, against at most 0.13 on the pure metals without spin.", "method": "Plane-wave PAW DFT in our DFT code. rev-vdW-DF2 made the structures and vibrations, from starts that learned potentials proposed, and r²SCAN+rVV10, optB88-vdW and RPBE are single points on those structures. optB88-vdW is close kin to rev-vdW-DF2, so their agreement shows little, and RPBE has no dispersion, so it binds large fragments too weakly. A star marks what is adsorbed. Each fragment is alone in its cell on a clean face, where a film that grows is crowded and rough. Energies are electronic, with no zero-point energy unless they say so. The slab is Co100, with its lowest 50 atoms held, in a cell of 1.33 nm² by 22.5 Å, with a dipole correction. Its k-mesh is 2×2 shifted for structures and 2×2 shifted for energies, which are extrapolated from a Gaussian smearing of 0.2 eV. Each energy had a search for lower electronic states. rev-vdW-DF2's also tested for a magnet, and the other methods have spin only where it found one. Wavenumbers are with the slab held still, so by the reduced mass the stretch of a bond to one of its atoms is too low, by up to about half where that atom is much the lighter. Reactants and products are each at their lowest found, and apart, from runs that aren't among those timed here. For a metal complex that any cycle doses, a whole silane, H2, O2, O3 and N2O, that is only among the forms in which it lands from the gas. Free molecules and solids were relaxed in rev-vdW-DF2 too, in cells and meshes of their own, and each method has one cutoff for them and the slab. Atoms count as bonded within 1.22 times the sum of their covalent radii plus 0.1 Å, and hollows of different stacking aren't told apart.", "search": "The learned potential PET-MAD began 32 scans, and refined the lowest, which it also tried at 24 other places. Another learned potential climbed from 32 copies of the lowest tops. DFT tried 3 of the lowest paths, and a lower one may exist. Moves between sites and conformers are taken to be faster than the step. One calculator jumped between all these structures, which is the likely cause of any warning on its trajectory's energy.", "known_errors": ["Against 15 barriers of small molecules on Ru, Rh, Ir and NiAl, derived from measurements (three are those of functionals that match molecular beams, one of them RPBE), the mean absolute error was 0.41 eV (46% of the mean size) in rev-vdW-DF2, 0.50 (55%) in r²SCAN+rVV10, 0.35 (39%) in optB88-vdW and 0.16 (18%) in RPBE. On average rev-vdW-DF2 put the 7 from the gas 0.56 eV (77%) too low, the 5 splittings on the surface 0.29 eV (31%) too low and the 3 recombinations 0.28 eV (22%) too high. In rev-vdW-DF2, 29 differences between them of over 0.2 eV (0.87 on average) were 58% off, and 86% had the right sign. So rev-vdW-DF2 missed our pass mark (0.2 eV and 25%, with differences under 50% off and 85% right in sign). RPBE met it. Trends between faces are barely tested. No measured case had a halogen, a precursor or a large ligand, or was on Mo or a silicide.", "In all 26 whole reactions that were checked against tabulated enthalpies (of metal halides, carbonyls and RuO₄), all four methods put the way from the gaseous precursor to the film too far uphill, by a mean 1.6 to 1.9 eV a molecule (47% to 57% of the mean size). Their spread doesn't show this error, and how it's shared among the steps is unknown.", "A random 162 steps were searched again on PET-MAD alone, about three times as hard and from another seed. In rev-vdW-DF2 its top was over 0.1 eV lower (about 14% of a typical barrier) in 24, and that much higher in 11. Only 10 of the lower ones were converged saddles that lead to the products, and those were at most 0.5 eV lower.", "As a test of the program alone, VASP made r²SCAN+rVV10 single points on the same structures for 1099 steps of smaller fragments without spin. Its barriers differed from our DFT code's by a mean 0.004 eV (0.6% of their mean size), and by at most 0.03."], "outcome": "The top is a saddle that was converged on DFT's forces, with a negative curvature along its mode. DFT relaxations from its two sides gave the structures before and after it. Those could stop at 0.05 eV/Å, so either may be a shelf and no true minimum.", "top_above_the_reactants_eV": {"rev-vdW-DF2": 1.0, "r²SCAN+rVV10": 0.67, "optB88-vdW": 0.94, "RPBE": 0.7, "range": "0.33 eV, 40% of their mean size (0.33 eV without RPBE)"}, "top_above_the_free_molecule_eV": {"rev-vdW-DF2": -2.46, "r²SCAN+rVV10": -2.89, "optB88-vdW": -2.48, "RPBE": 0.81, "range": "3.70 eV, 171% of their mean size (0.43 eV without RPBE)", "signs": "differ, but only by RPBE's"}, "reaction_energy_eV": {"rev-vdW-DF2": 0.13, "r²SCAN+rVV10": -0.25, "optB88-vdW": 0.07, "RPBE": -0.59, "range": "0.72 eV, 277% of their mean size (0.38 eV without RPBE)", "signs": "differ"}, "rates": {"about": "By transition-state theory, at kT/h over the highest in free energy of the top and the two sides, with no tunnelling, diffusion or count of equivalent paths. Where two fragments meet, a constant is per site, and is to be multiplied by both coverages. The adsorbate's atoms vibrate harmonically on a rigid slab, with imaginary modes and those under 50 cm⁻¹ raised to that, which understates the entropy of what is loosely bound.", "°C": [200, 300, 400], "forward": {"rev-vdW-DF2_zero_point_change_to_the_top_eV": -0.07, "rev-vdW-DF2_prefactor_over_the_top_at_300_°C_per_s": "1.1e+14", "log10_rate_constant_per_s": {"rev-vdW-DF2": [4.1, 5.9, 7.2], "r²SCAN+rVV10": [7.6, 8.8, 9.6], "optB88-vdW": [4.6, 6.4, 7.6], "RPBE": [7.3, 8.5, 9.4], "range": [3.5, 2.9, 2.4], "range_without_RPBE": [3.5, 2.9, 2.4]}}, "backward": {"rev-vdW-DF2_zero_point_change_to_the_top_eV": -0.07, "rev-vdW-DF2_prefactor_over_the_top_at_300_°C_per_s": "1.1e+12", "log10_rate_constant_per_s": {"rev-vdW-DF2": [3.6, 5.1, 6.1], "r²SCAN+rVV10": [3.0, 4.6, 5.7], "optB88-vdW": [3.5, 5.0, 6.1], "RPBE": [-0.9, 1.4, 3.0], "range": [4.5, 3.7, 3.1], "range_without_RPBE": [0.6, 0.5, 0.4]}}, "from_the_gas": {"about": "Of an ideal gas that is trapped at every collision, and then either leaves or takes this step, on 15 sites a nm².", "collisions_per_site_and_s_at_10_Pa": [5300.0, 4800.0, 4500.0], "log10_chance_per_collision": {"rev-vdW-DF2": [0.0, 0.0, 0.0], "r²SCAN+rVV10": [0.0, 0.0, 0.0], "optB88-vdW": [0.0, 0.0, 0.0], "RPBE": [-19.2, -17.6, -16.5], "range": [19.2, 17.6, 16.5], "range_without_RPBE": [0.0, 0.0, 0.0]}}}, "in_rev-vdW-DF2": {"apart": {"Co(Me-amd)2*": "Co to 3 Co; N to 1 Co (×4); C to 1 Co (×2)", "Co(Me-amd)*": "Co to 3 Co; N to 1 Co (×2)", "Me-amd*": "N to 2 Co; N to 1 Co"}, "along_the_path": {"before": {"eV_against_the_top_on_the_structures_mesh": -0.54, "parting_Co1–N12_Å": 1.88, "bonded": "Co to 3 Co; N to 1 Co (×3); C to 1 Co"}, "top": {"eV_against_the_top_on_the_structures_mesh": 0.0, "parting_Co1–N12_Å": 2.7, "bonded": "Co to 3 Co; N to 2 Co; N to 1 Co (×3); C to 1 Co"}, "after": {"eV_against_the_top_on_the_structures_mesh": -0.12, "parting_Co1–N12_Å": 3.7, "bonded": "Co to 3 Co; N to 2 Co; N to 1 Co (×3); C to 1 Co"}}, "at_the_top": {"bonds_to_the_slab_Å": {"Co1–Co(s)": [2.23, 2.52, 2.57], "N6–Co(s)": [2.09, 2.22], "N12–Co(s)": [2.04], "N21–Co(s)": [1.95], "C22–Co(s)": [2.1], "N27–Co(s)": [1.94]}, "own_bonds_Å": {"C2–N6": 1.47, "N6–C7": 1.36, "C7–C8": 1.51, "C7–N12": 1.34, "N12–C13": 1.47, "Co1–N21": 2.01, "C17–N21": 1.46, "N21–C22": 1.45, "C22–C23": 1.51, "Co1–N27": 1.99, "C22–N27": 1.45, "N27–C28": 1.46}, "bader_charge_e": -0.78, "bader_charges_e": {"Co1": 0.55, "C2": 0.31, "N6": -1.1, "C7": 0.96, "C8": 0.01, "N12": -1.12, "C13": 0.31, "C17": 0.32, "N21": -1.01, "C22": 0.5, "C23": 0.02, "N27": -1.01, "C28": 0.32}, "work_function_eV": {"clean": 5.22, "with_it": 3.44}, "d_band_centre_of_the_bonded_atoms_when_clean_eV": -1.39, "moment_of_the_cell_μB": {"clean": 165.6, "with_it": 165.93}, "largest_move_of_a_slab_atom_Å": 0.16, "wavenumbers_cm-1": "108i 44 66 79 87 89 102 105 146 159 161 190 197 203 208 237 242 248 250 252 271 292 305 308 333 339 349 365 423 502 508 521 537 538 581 708 785 834 930 984 994 1007 1012 1061 1062 1067 1076 1077 1093 1107 1116 1118 1121 1167 1213 1329 1337 1351 1363 1376 1377 1382 1398 1405 1406 1408 1416 1418 1422 1427 1430 1439 1450 1454 1473 2795 2850 2861 2873 2876 2906 2909 2921 2935 2946 2948 2958 3001 3002 3006 3008 3036 3073", "structure_Å": "Co1 0.00 0.00 1.89; C2 -0.98 -4.34 2.62; H3 -1.41 -3.78 3.47; H4 -0.58 -5.30 2.98; H5 -1.85 -4.58 1.97; N6 0.01 -3.55 1.88; C7 0.95 -2.95 2.65; C8 1.09 -3.34 4.09; H9 0.28 -2.92 4.71; H10 2.05 -3.02 4.52; H11 1.03 -4.44 4.19; N12 1.75 -2.04 2.08; C13 2.83 -1.44 2.87; H14 3.65 -2.15 3.05; H15 3.25 -0.59 2.31; H16 2.46 -1.04 3.84; C17 -2.89 -0.93 2.83; H18 -2.74 -0.73 3.91; H19 -3.96 -0.77 2.59; H20 -2.67 -1.99 2.63; N21 -2.00 -0.11 2.01; C22 -2.16 1.33 2.07; C23 -3.09 1.91 3.11; H24 -2.74 1.68 4.13; H25 -3.15 3.01 3.00; H26 -4.11 1.52 2.98; N27 -0.80 1.81 2.03; C28 -0.41 2.93 2.90; H29 0.65 3.15 2.72; H30 -0.56 2.67 3.96; H31 -0.99 3.84 2.67; Co(s) 0.84 -0.37 -0.14; Co(s) -0.40 1.83 0.13; Co(s) -1.72 -0.44 0.11; Co(s) 0.80 -4.64 0.12; Co(s) -0.45 -2.58 0.09; Co(s) 2.08 -2.43 0.10; Co(s) -2.89 1.77 0.15"}}, "notes": ["Whatever has over nine atoms other than H is in a wider cell than the rest. Each energy is taken against its own cell's clean slab.", "In RPBE the reactant lies above the free molecule at this structure, so that method's rates here mean little."], "doubts": ["Some of these results are doubtful; see the notes after them."], "notes_on_the_results": {"doubts": ["Co(Me-amd)2* changes the cell's moment by -1.3 μB in rev-vdW-DF2, but by +1.2 in r²SCAN+rVV10, so their magnetic states may differ.", "The top changes the cell's moment by +0.3 μB in rev-vdW-DF2, but by +2.8 in r²SCAN+rVV10, so their magnetic states may differ.", "Each method takes the free molecule at its own lowest spin, with 1 unpaired electron in rev-vdW-DF2, but 3 in r²SCAN+rVV10. On the surface they all began from rev-vdW-DF2's spin, so one that favours another may bind it too weakly, by up to several tenths of an eV."]}, "run_times": ["a search for a fragment's poses with the learned potential PET-MAD (131 atoms): 2,868 s on 16 vCPUs (AMD EPYC).", "a search for a step's saddles with the learned potential PET-MAD (131 atoms): 5,058 s on 16 vCPUs (Intel Xeon).", "rev-vdW-DF2 search for a saddle and its ends in our DFT code, with the learned potential PET-MAD choosing the steps (131 atoms): 4,311 s on 16 vCPUs (AMD EPYC).", "rev-vdW-DF2 relaxation of a slab in our DFT code (100 atoms): 225 s on 16 vCPUs (AMD EPYC).", "rev-vdW-DF2 single point on a slab in our DFT code, with a search for lower electronic states, 3 runs (100 to 131 atoms): 259 to 417 s each on 16 vCPUs (AMD EPYC).", "r²SCAN+rVV10 single point on a slab in our DFT code, with a search for lower electronic states, 2 runs (100 to 131 atoms): 455 to 657 s each on 16 vCPUs (AMD EPYC, Intel Xeon).", "optB88-vdW single point on a slab in our DFT code, with a search for lower electronic states, 2 runs (100 to 131 atoms): 285 to 601 s each on 16 vCPUs (AMD EPYC, Intel Xeon).", "RPBE single point on a slab in our DFT code, with a search for lower electronic states, 2 runs (100 to 131 atoms): 281 to 306 s each on 16 vCPUs (AMD EPYC).", "searches for saddles and their ends with a learned potential, and not DFT (131 atoms): 31 s on one shared H100.", "rev-vdW-DF2 force constants of an adsorbate by finite differences in our DFT code, 6 runs (131 atoms): 1,407 to 4,207 s each on 16 vCPUs (AMD EPYC, Intel Xeon)."]}